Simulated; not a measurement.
{"material": "amorphous SiO₂/largely crystalline HfO₂ with an oxide layer of Sm", "family": "dipole layers between amorphous silica and largely crystalline hafnia", "design": {"dopant": "Sm", "codopant": null, "share": 50}, "added_cations_1e14_per_cm2": {"Sm": 7.26}, "method": "Learned potentials made this structure. NEP89 quenched the two films, and PET-MAD relaxed them, and then, with every mass set to 25 u, melted the middle of the stack at 5000 K, held it at 3200 K for 4.5 ps, cooled it to 1400 K in 9 ps and then to 100 K, and relaxed it. r²SCAN in our DFT code at 500 eV (PAW, Γ point, dipole correction) then relaxed it for up to 12 steps, towards 0.12 eV/Å. Atoms tagged 0 stayed where the potentials put them, and those tagged 2 moved as one body. The undoped stacks' and crystalline oxides' values were calculated beforehand in our DFT code, with the same PAW files. A threshold shift is the vacuum step of a blank, which is the same stack with a layer of HfO₂, less this stack's. The learned potential is poor for open 4f shells, so it melted Y in place of Sm, and only the DFT relaxation tells the two apart. There Sm is trivalent, with its 4f electrons held in the core, so their levels are left out of the gap.", "check_against_measurements": "This method missed its check: for six elements, differences between mean shifts were 0.32 V off, where 0.25 was allowed and predicting no change gives 0.44. That supports a large change's direction, and not its size. The other quantities are unchecked. No measured shift was compared for Sm.", "limits": "There is no silicon channel, gate metal or fixed charge, and the layer was put at the interface by hand. The potentials have no explicit long-range electrostatics. PET-MAD's energies favour large dipoles more than r²SCAN's do, so it probably exaggerates differences between layers. The slab's free faces can set its gap. The melt's height is fixed by an assumed volume for each oxide, which the added thickness mostly repeats.", "note": "This is one small glass. Its step scatters from glass to glass by 0.6 to 1.2 V, depending on the layer, so only the mean of many is a prediction. A state's shares are as our DFT code divides it among the atoms, and another division would give other shares.", "caution": "Some of these results are doubtful; see the notes after them.", "zero_of_the_shifts": "The blank only adds HfO₂ to HfO₂, which should shift nothing, yet its vacuum step lies 0.26 ± 0.05 V from that of the stack with no layer, for an unknown cause. So the zero of these shifts is unsure by about that much, and those from the blank were mostly more negative than the measured ones.", "threshold_shift_of_all_cells_V": {"mean": -0.612, "standard_error": 0.08, "cells": 127, "mean_from_the_stack_with_no_layer": -0.344}, "r2SCAN": {"vacuum_step_hafnia_less_silica_eV": -0.899, "slab_gap_eV": 4.077, "highest_filled_state_shares": {"O": 0.94, "Si": 0.01, "Hf": 0.03, "Sm": 0.02}, "lowest_empty_state_shares": {"O": 0.4, "Si": 0.0, "Hf": 0.6, "Sm": 0.0}, "threshold_shift_V": -0.728, "largest_force_left_eV_per_angstrom": 0.106, "dopants": {"Sm": {"effective_coordination_number": 5.58, "oxygen_bond_angstrom": 2.33, "share_of_its_oxygens_on_Si": 0.6, "share_of_its_oxygens_on_Hf": 0.54}}, "Si_O_Si_bridges": 39, "oxygens_on_one_Si": 18, "O_O_bonds": 0}, "structure_from_the_learned_potentials": {"cell_angstrom": [10.5, 10.5, 29.0], "elements": "O O O Si O Si Si Si O O O O O O Si O Si Si O O O O O O Si O Si O O Si Si Si O Si O O O Si Si O O O O O O O O Si O O O Si O Si O O O O O O Si O Si O Si O Si O Si O Si O O O O O O O Hf O O O O O O Hf Hf Hf O Hf O Hf O O Hf O O O O O O O O O O Hf O O Hf O O O O Hf O Hf Hf O O O O Hf O Hf O O Hf O O O Hf Hf O O Hf Hf Hf Hf O Hf Hf O O Hf O Sm Sm O Sm O O O O Sm O O O Sm Sm Sm O O O Sm", "tags": "10100011111111100111100011000101010111110011101110101110000000100111000011211211212212221111122212121121122211221111222221211221111121222221222111111111111111111111", "positions_angstrom": [[6.88, 7.814, 11.314], [4.009, 0.845, 5.709], [4.764, 0.213, 15.122], [4.506, 9.771, 5.824], [3.148, 3.468, 6.176], [2.521, 4.906, 6.773], [3.014, 4.525, 9.666], [8.368, 3.063, 8.91], [5.567, 1.674, 10.365], [0.736, 8.536, 10.507], [7.109, 1.98, 12.407], [0.635, 0.661, 11.445], [4.386, 7.315, 11.235], [10.126, 8.464, 14.935], [5.529, 1.749, 11.986], [4.399, 2.02, 8.069], [7.486, 9.611, 6.015], [5.323, 2.711, 9.185], [5.032, 0.331, 12.512], [6.779, 3.234, 8.675], [8.924, 6.784, 12.236], [7.993, 0.663, 5.874], [10.472, 0.589, 6.258], [8.596, 8.468, 5.601], [8.463, 8.088, 11.343], [2.828, 5.392, 11.051], [9.773, 7.464, 6.157], [3.448, 8.718, 5.113], [9.188, 4.302, 8.286], [5.507, 10.07, 13.873], [3.411, 1.947, 6.771], [1.181, 8.917, 14.737], [0.634, 7.739, 5.267], [8.183, 3.09, 12.013], [2.069, 1.305, 7.43], [7.095, 9.991, 13.973], [2.583, 8.083, 14.599], [7.992, 5.812, 13.154], [0.308, 9.653, 11.734], [8.784, 2.976, 10.488], [2.666, 6.396, 6.065], [0.243, 10.16, 8.654], [8.856, 8.227, 9.77], [1.904, 3.386, 9.786], [7.419, 4.582, 12.154], [9.349, 5.873, 6.084], [5.616, 9.542, 9.888], [5.257, 7.13, 14.334], [9.214, 9.367, 12.008], [8.902, 1.745, 8.152], [2.689, 4.474, 15.84], [9.834, 4.478, 6.798], [4.613, 4.017, 9.897], [1.486, 4.325, 14.685], [9.44, 3.018, 12.972], [1.863, 9.152, 6.953], [10.144, 7.732, 7.734], [6.03, 9.548, 5.242], [9.42, 3.087, 5.992], [0.948, 4.583, 6.946], [9.185, 1.55, 6.552], [3.348, 5.159, 8.13], [5.548, 7.971, 10.399], [7.209, 9.273, 7.578], [2.166, 7.961, 5.838], [9.786, 1.05, 15.662], [10.281, 8.645, 9.099], [7.715, 4.1, 16.799], [1.078, 0.036, 7.314], [4.611, 9.432, 7.422], [5.838, 8.989, 8.376], [5.655, 7.423, 8.764], [0.235, 4.145, 15.772], [2.768, 6.156, 17.988], [1.995, 4.185, 23.835], [0.278, 4.178, 20.257], [5.365, 7.67, 20.067], [4.434, 0.676, 23.885], [0.512, 0.748, 17.135], [7.754, 6.273, 18.858], [2.03, 2.438, 21.878], [10.462, 5.899, 18.217], [1.994, 0.684, 23.831], [7.246, 7.679, 23.836], [3.25, 0.802, 19.408], [5.871, 4.179, 22.362], [0.623, 4.181, 22.36], [8.54, 5.928, 23.46], [1.196, 7.358, 16.529], [9.623, 2.43, 19.923], [7.781, 7.757, 16.493], [9.391, 5.741, 19.876], [5.659, 2.413, 18.416], [4.436, 4.178, 23.886], [5.871, 0.677, 22.363], [9.684, 0.68, 23.887], [1.189, 9.095, 12.997], [2.032, 9.429, 21.877], [4.968, 7.166, 15.93], [9.687, 4.18, 23.885], [2.152, 1.879, 17.108], [10.363, 7.705, 20.172], [10.003, 2.432, 22.07], [8.303, 0.928, 19.649], [5.018, 8.528, 13.609], [8.538, 9.427, 23.461], [10.008, 9.433, 22.072], [4.754, 2.427, 22.072], [9.37, 9.613, 19.877], [2.825, 7.6, 20.036], [7.281, 5.93, 21.876], [10.006, 5.93, 22.066], [5.361, 5.811, 18.165], [6.47, 7.636, 18.035], [5.526, 0.578, 20.339], [2.924, 6.489, 15.882], [8.536, 2.429, 23.462], [4.756, 9.426, 22.069], [7.282, 9.424, 21.878], [7.246, 4.182, 23.832], [1.996, 7.678, 23.829], [4.04, 5.89, 19.708], [2.032, 5.926, 21.873], [1.374, 7.698, 18.53], [8.285, 3.948, 19.713], [4.756, 5.927, 22.069], [0.62, 0.683, 22.362], [0.21, 0.663, 20.302], [2.618, 9.208, 18.128], [3.11, 3.974, 19.419], [3.932, 9.379, 19.788], [4.278, 2.396, 19.92], [9.688, 7.678, 23.882], [7.652, 9.084, 18.947], [0.623, 7.679, 22.357], [5.874, 7.677, 22.362], [3.287, 5.927, 23.458], [3.286, 2.429, 23.461], [4.436, 7.677, 23.886], [6.727, 4.303, 18.459], [3.288, 9.426, 23.46], [7.28, 2.428, 21.879], [7.243, 0.678, 23.832], [6.681, 0.478, 18.553], [7.362, 0.747, 16.791], [2.491, 7.167, 12.504], [3.578, 0.239, 16.8], [6.548, 6.397, 13.646], [9.628, 6.495, 16.093], [4.726, 3.021, 12.517], [10.295, 2.455, 18.075], [1.428, 5.872, 14.147], [1.594, 10.176, 15.67], [1.549, 3.956, 17.844], [5.209, 9.514, 18.1], [4.071, 6.102, 13.791], [8.754, 5.286, 14.427], [0.858, 2.733, 11.636], [4.949, 5.017, 12.012], [8.893, 3.042, 15.37], [10.374, 9.5, 18.132], [5.485, 4.273, 20.3], [1.669, 3.27, 13.523], [8.357, 9.762, 15.574]]}, "structure_after_r2SCAN": {"cell_angstrom": [10.5, 10.5, 29.0], "elements": "O O O Si O Si Si Si O O O O O O Si O Si Si O O O O O O Si O Si O O Si Si Si O Si O O O Si Si O O O O O O O O Si O O O Si O Si O O O O O O Si O Si O Si O Si O Si O Si O O O O O O O Hf O O O O O O Hf Hf Hf O Hf O Hf O O Hf O O O O O O O O O O Hf O O Hf O O O O Hf O Hf Hf O O O O Hf O Hf O O Hf O O O Hf Hf O O Hf Hf Hf Hf O Hf Hf O O Hf O Sm Sm O Sm O O O O Sm O O O Sm Sm Sm O O O Sm", "tags": "10100011111111100111100011000101010111110011101110101110000000100111000011211211212212221111122212121121122211221111222221211221111121222221222111111111111111111111", "positions_angstrom": [[6.933, 7.783, 11.299], [4.009, 0.845, 5.709], [5.358, 0.111, 15.132], [4.506, 9.771, 5.824], [3.148, 3.468, 6.176], [2.521, 4.906, 6.773], [3.058, 4.436, 9.612], [8.37, 3.059, 8.893], [5.683, 1.646, 10.328], [0.808, 8.454, 10.454], [7.16, 1.955, 12.434], [0.809, 0.561, 11.347], [4.433, 7.223, 11.18], [10.398, 8.329, 14.965], [5.603, 1.683, 11.956], [4.399, 2.02, 8.069], [7.486, 9.611, 6.015], [5.373, 2.677, 9.152], [5.158, 0.248, 12.487], [6.793, 3.229, 8.596], [9.02, 6.75, 12.173], [7.993, 0.663, 5.874], [10.472, 0.589, 6.258], [8.596, 8.468, 5.601], [8.518, 8.088, 11.354], [2.822, 5.219, 11.027], [9.773, 7.464, 6.157], [3.448, 8.718, 5.113], [9.188, 4.302, 8.286], [5.797, 9.943, 13.756], [3.411, 1.947, 6.771], [1.41, 8.83, 14.695], [0.634, 7.739, 5.267], [8.285, 3.004, 12.001], [2.069, 1.305, 7.43], [7.381, 9.763, 13.661], [2.732, 7.907, 14.526], [8.169, 5.74, 13.133], [0.446, 9.581, 11.7], [8.763, 2.915, 10.451], [2.666, 6.396, 6.065], [0.243, 10.16, 8.654], [8.878, 8.269, 9.774], [1.998, 3.262, 9.618], [7.574, 4.519, 12.138], [9.349, 5.873, 6.084], [5.625, 9.52, 9.898], [5.419, 7.05, 14.298], [9.363, 9.316, 12.01], [8.902, 1.745, 8.152], [2.949, 4.319, 15.814], [9.834, 4.478, 6.798], [4.667, 3.981, 9.838], [1.706, 4.12, 14.721], [9.57, 2.87, 12.908], [1.863, 9.152, 6.953], [10.144, 7.732, 7.734], [6.03, 9.548, 5.242], [9.42, 3.087, 5.992], [0.948, 4.583, 6.946], [9.185, 1.55, 6.552], [3.348, 5.159, 8.13], [5.592, 7.94, 10.392], [7.209, 9.273, 7.578], [2.166, 7.961, 5.838], [10.165, 0.838, 15.491], [10.303, 8.641, 9.093], [8.204, 4.205, 16.835], [1.078, 0.036, 7.314], [4.611, 9.432, 7.422], [5.838, 8.989, 8.376], [5.655, 7.423, 8.764], [0.463, 3.939, 15.794], [3.163, 5.98, 17.99], [2.535, 4.025, 23.817], [0.739, 3.988, 20.247], [5.829, 7.566, 20.067], [4.974, 0.516, 23.867], [0.803, 0.613, 17.039], [8.217, 6.182, 18.894], [2.57, 2.278, 21.86], [10.873, 5.712, 18.28], [2.534, 0.525, 23.813], [7.786, 7.519, 23.818], [3.785, 0.65, 19.291], [6.411, 4.019, 22.344], [1.163, 4.022, 22.341], [9.079, 5.768, 23.441], [1.488, 7.169, 16.567], [10.02, 2.263, 19.954], [7.982, 7.614, 16.43], [9.828, 5.583, 19.924], [6.153, 2.311, 18.4], [4.976, 4.018, 23.868], [6.411, 0.517, 22.345], [10.224, 0.521, 23.869], [1.336, 9.062, 12.971], [2.572, 9.27, 21.859], [5.126, 7.07, 15.882], [10.227, 4.02, 23.867], [2.434, 1.721, 17.07], [10.832, 7.556, 20.179], [10.542, 2.273, 22.051], [8.737, 0.749, 19.701], [5.171, 8.446, 13.573], [9.078, 9.268, 23.443], [10.548, 9.273, 22.054], [5.294, 2.268, 22.054], [9.856, 9.47, 19.882], [3.275, 7.434, 20.054], [7.821, 5.77, 21.858], [10.546, 5.77, 22.048], [5.793, 5.705, 18.166], [6.901, 7.534, 18.102], [6.034, 0.458, 20.317], [3.154, 6.334, 15.836], [9.076, 2.27, 23.444], [5.296, 9.267, 22.051], [7.822, 9.264, 21.86], [7.786, 4.022, 23.814], [2.536, 7.519, 23.811], [4.442, 5.727, 19.684], [2.572, 5.767, 21.855], [1.795, 7.54, 18.522], [8.724, 3.818, 19.723], [5.296, 5.768, 22.051], [1.16, 0.523, 22.344], [0.675, 0.525, 20.303], [3.163, 8.94, 18.101], [3.598, 3.813, 19.448], [4.4, 9.197, 19.767], [4.787, 2.241, 19.916], [10.228, 7.518, 23.864], [8.169, 8.985, 18.86], [1.163, 7.519, 22.339], [6.414, 7.517, 22.344], [3.827, 5.767, 23.44], [3.826, 2.269, 23.442], [4.976, 7.517, 23.868], [7.172, 4.225, 18.48], [3.827, 9.266, 23.442], [7.82, 2.268, 21.861], [7.783, 0.518, 23.814], [7.165, 0.373, 18.522], [7.884, 0.855, 16.778], [2.486, 7.019, 12.425], [3.962, 0.108, 16.778], [6.741, 6.339, 13.648], [9.835, 6.226, 16.169], [4.726, 2.914, 12.448], [10.557, 2.242, 18.063], [1.604, 5.647, 14.138], [1.95, 10.014, 15.655], [1.886, 3.804, 17.912], [5.727, 9.399, 18.078], [4.247, 6.009, 13.758], [8.986, 5.157, 14.332], [1.083, 2.665, 11.632], [5.141, 4.961, 11.964], [9.051, 2.787, 15.369], [10.88, 9.374, 18.156], [5.967, 4.127, 20.295], [1.885, 3.009, 13.614], [8.557, 9.615, 15.443]]}, "notes_on_the_results": {"known_limit": "Where our DFT code holds a lanthanide's 4f shell in the core, it uses pslibrary's PAW files with an added f projector. That projector was set by agreement with VASP, so a repeat in VASP isn't wholly independent. "}, "run_times": ["melt and quench of 2 cells with the learned potential PET-MAD, 64 runs (164 atoms): 2,172 to 5,386 s each on 4 vCPUs (AMD EPYC, Intel Xeon).", "r²SCAN relaxation in our DFT code, 128 runs (164 atoms): 154 to 1,190 s each on 16 vCPUs (AMD EPYC, Intel Xeon).", "HSE06 single point in our DFT code, 4 runs (164 atoms): 457 to 624 s each on 16 vCPUs (AMD EPYC)."]}